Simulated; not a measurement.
{"formula": "SiC", "space_group": "R3m", "property": "elastic stiffness", "method": {"name": "r²SCAN, from the stresses under strains of about 1% with the atoms relaxed, at 0 K", "program": "dft", "known_error": "In our tests of r²SCAN on semiconductors and insulators without moments, the bulk modulus was typically 6% from the measured one (167 crystals), and the shear modulus 4%, mostly too high (57)."}, "notes": ["The constants are the independent ones, in Voigt's notation, with x along a and y in the plane of a and b.", "The first three moduli are a polycrystal's, as Hill's means of Reuss's and Voigt's bounds, and they give the sound speeds and the Debye temperature. The hydrostatic bulk modulus is a single crystal's, in the limit of zero pressure. The minimum conductivity is Cahill's estimate of what vibrations alone would carry in the same solid fully disordered, at high temperature, and isn't the crystal's.", "An elastically stable crystal can still have unstable vibrations.", "The remaining notes are on the crystal's structure and ground state.", "The gap in r²SCAN is typically 20 to 30% too narrow, by our tests."], "caution": "The crystal's structure or ground state is in some doubt; see the notes after the results.", "structure": {"cell": {"a": 3.079, "c": 60.41}, "sites": [["Si", "3a", 0, 0, 0], ["Si", "3a", 0, 0, 0.0834], ["Si", "3a", 0, 0, 0.2083], ["Si", "3a", 0, 0, 0.2917], ["Si", "3a", 0, 0, 0.4584], ["Si", "3a", 0, 0, 0.5833], ["Si", "3a", 0, 0, 0.7084], ["Si", "3a", 0, 0, 0.8333], ["C", "3a", 0, 0, 0.0312], ["C", "3a", 0, 0, 0.1146], ["C", "3a", 0, 0, 0.2395], ["C", "3a", 0, 0, 0.3229], ["C", "3a", 0, 0, 0.4896], ["C", "3a", 0, 0, 0.6147], ["C", "3a", 0, 0, 0.7397], ["C", "3a", 0, 0, 0.8646]], "relaxed_in": "r²SCAN", "starting_structure": "a measured one from the Crystallography Open Database"}, "values": {"bulk_modulus_GPa": 228, "shear_modulus_GPa": 203, "young_modulus_GPa": 469, "poisson_ratio": 0.16, "elastically_stable": true, "elastic_constants_GPa": {"C11": 523, "C12": 109, "C13": 52.0, "C33": 575, "C44": 176, "C14": -14.1}, "density_g_per_cm3": 3.22, "hydrostatic_bulk_modulus_GPa": 228, "bulk_modulus_bounds_GPa": [228, 228], "shear_modulus_bounds_GPa": [200, 206], "universal_anisotropy_index": 0.13, "bulk_over_shear_modulus": 1.12, "young_moduli_along_x_y_z_GPa": [495, 495, 567], "linear_compressibilities_along_x_y_z_per_TPa": [1.46, 1.46, 1.47], "longitudinal_sound_speed_km_per_s": 12.4, "transverse_sound_speed_km_per_s": 7.93, "mean_sound_speed_km_per_s": 8.72, "debye_temperature_K": 1192, "minimum_lattice_thermal_conductivity_W_per_m_K": 3.3}, "measured": ["Measured on SiC (3C, F-43m): Debye temperature 1200 K.", "Measured on SiC (3C, F-43m): Debye temperature 1200 K (300 K).", "Measured on SiC (phase not stated): Poisson's ratio 0.17 (dense ceramic).", "Measured on SiC (phase not stated): Poisson's ratio 0.14 (ceramic grade SiC-3).", "Measured on SiC (phase not stated): Young's modulus 410 GPa (ceramic, sintered).", "Measured on SiC (4H, P63mc): Young's modulus 480 GPa (single crystal, 298 K, p-type layer, doubly-clamped beams, resonant beam frequency).", "Measured on SiC (α, P63mc): Young's modulus 466 GPa (ceramic, sintered, Hexoloy).", "Measured on SiC (phase not stated): bulk modulus 213 GPa (ceramic).", "Measured on SiC (3C, F-43m): bulk modulus 227 GPa (Raman).", "Measured on SiC (phase not stated): bulk modulus 220 GPa (approximate).", "Measured on SiC (4H, P63mc): density 3.21 g/cm³.", "Measured on SiC (phase not stated): density 3.22 g/cm³ (whisker).", "Measured on SiC (6H, P63mc): density 3.217 g/cm³ (X-ray).", "Measured on SiC (P63mc): longitudinal speed of sound 12.03 km/s (ceramic, pressureless sintered Regular Hexoloy, residual porosity, density 3.152 g/cm3, ultrasonic).", "Measured on SiC (phase not stated): longitudinal speed of sound 12 km/s (ceramic, 298 K, hot-pressed).", "Measured on SiC (phase not stated): shear modulus 181 GPa (ceramic, 99.99% pure).", "Measured on SiC (alpha, P63mc): shear modulus 180 GPa (ceramic, 298 K, sintered, nearly fully dense, B and C sintering aids).", "Measured on SiC (α, P63mc): shear modulus 191 GPa (ceramic, extrapolated to zero porosity).", "Measured on SiC (P63mc): transverse speed of sound 7.64 km/s (ceramic, pressureless sintered Enhanced Hexoloy, residual porosity, density 3.156 g/cm3, ultrasonic).", "Measured on SiC (phase not stated): transverse speed of sound 7.27 km/s.", "Measured on SiC (phase not stated): transverse speed of sound 7.8 km/s (ceramic, armour-grade tile, density 3.154 g/cm3, ultrasonic)."], "ground_state": {"method": "r²SCAN", "program": "dft", "energy_above_hull_meV_per_atom": 0, "magnetic_order": "none"}, "notes_on_the_results": {"notes": ["The remaining notes are on the crystal's structure and ground state.", "One structure of this formula that might lie lower, SiC (a second form in space group R3m, with 98 atoms in its primitive cell), went uncalculated, so the energy above the hull may be too low."]}, "run_times": {"this_property": ["r²SCAN relaxation in a fixed cell for the elastic constants, 5 runs (16 atoms, 121 k-points): from 12 s (1 step) to 27 s (4 steps) on 4 vCPUs, summing to 1.9 min."]}}